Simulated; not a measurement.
{"formula": "Ni2MnIn", "space_group": "Fm-3m", "property": "an error bar on a formation energy", "method": {"name": "BEEF-vdW's ensemble, starting from the crystal as relaxed in r²SCAN", "program": "VASP 6.6.1", "settings": {"compare": "elements"}, "run_in": "BEEF-vdW", "as_run": ["Energies in BEEF-vdW, by VASP. Each spread is one standard deviation over its ensemble of functionals, with the structures and densities held.", "The crystal was relaxed again in BEEF-vdW, from its ground state's magnetic order, and its volume grew by 4.4%."], "by_quantity": ["formation energy: BEEF-vdW, with its ensemble's spread"], "in_general": "The crystal, its elements and competing phases are relaxed in BEEF-vdW, a trained functional with an ensemble of variants (Wellendorff et al., 2012). Of our 124 nonmagnetic compounds, 65% had a measured enthalpy within one spread. BEEF-vdW's formation enthalpies were 0.18 eV per atom too shallow for insulators, 0.12 for carbides, nitrides and borides, and about right for intermetallics. The spread misses errors that all variants share, as in NiO. VASP gives the energies, their parts, forces and stresses, and ASE makes the ensemble's members from the parts. Our own scripts step the structures to their minima, take differences between phases, and work out the members' spread and shares."}, "notes": ["Energies in BEEF-vdW, by VASP. Each spread is one standard deviation over its ensemble of functionals, with the structures and densities held.", "It wasn't set against any competing phase.", "All the ensemble's functionals are GGAs, so its spread leaves out what a U or exact exchange would do to d or f electrons with moments. Our 124 test compounds had no moments."], "values": {"formation_energy_in_BEEF-vdW_in_eV_per_atom": -0.128, "spread_of_the_formation_energy_over_BEEF-vdW's_ensemble_in_eV_per_atom": 0.114}, "structure": {"cell": {"a": 6.027}, "sites": [["Ni", "8c", 0.25, 0.25, 0.25], ["Mn", "4a", 0, 0, 0], ["In", "4b", 0.5, 0.5, 0.5]], "relaxed_in": "r²SCAN", "starting_structure": "a measured one from the Crystallography Open Database"}, "notes_on_the_results": {"notes": ["The crystal was relaxed again in BEEF-vdW, from its ground state's magnetic order, and its volume grew by 4.4%.", "Formation energy: −0.128 eV per atom, with a spread of 0.114, from ferromagnetic fcc Ni (space group Fm-3m), α-Mn (space group I-43m, taken as ferrimagnetic, unlike the real metal) and tetragonal In (space group I4/mmm)."], "on_the_method": {"uncertainty_of_the_calculation": {"formation energy": "0.11 eV per atom"}}}, "run_times": {"this_calculation": ["VASP, BEEF-vdW single point (4 atoms, 5×5×5 k-mesh, spin-polarised, light settings): 21 s on 16 vCPUs (Intel Xeon).", "The learned potential PET-OMat, finite-difference Hessian to precondition DFT's relaxation, 2 runs (4 atoms): 7 s each on 4 vCPUs (Intel Xeon).", "VASP, BEEF-vdW relaxation, 2 runs (4 atoms, spin-polarised): 2.4 min (7×7×7 k-mesh, 4 steps) and 4.3 min (12×12×12 k-mesh, 3 steps) on 16 vCPUs (AMD EPYC).", "VASP, BEEF-vdW single point with its error ensemble, 3 runs: from 24 s (1 atom, 16×16×16 k-mesh) to 90 s (4 atoms, 12×12×12 k-mesh, spin-polarised) on 16 vCPUs (AMD EPYC), summing to 2.6 min.", "VASP, BEEF-vdW single point with its error ensemble (29 atoms, 6×6×6 k-mesh, spin-polarised): 30 min on 32 vCPUs (AMD EPYC).", "Together these used 19 vCPU-hours."]}}